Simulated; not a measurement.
{"formula": "Na2UBr6", "space_group": "P-3m1", "property": "band gap", "method": {"name": "HSE06, without phonons or spin–orbit coupling", "program": "dft", "known_error": "We have no test on such magnets, and in our tests on four magnetic dioxides of actinides HSE06 missed the measured gap by 0.3 eV on average."}, "notes": ["The least direct gap is taken within one spin.", "Spin–orbit coupling, which is left out, splits a partly filled f shell, and may change this gap markedly.", "The remaining notes are on the crystal's structure and ground state.", "A real form can lie above another if it is made at high pressure or temperature. DFT can also misrank two forms, as r²SCAN puts rutile above anatase, and hcp Co above bcc.", "The ground state's moments on uranium are the spins alone, without the orbital moments that spin–orbit coupling brings. The real moments on uranium, and their order, may be quite different, or they may vanish.", "r²SCAN+U can choose the wrong magnetic order, or give one to a crystal that really has none."], "caution": "The crystal's structure or ground state is in some doubt; see the notes after the results.", "values": {"band_gap_eV": 2.91, "gap_type": "indirect", "valence_top_at": "L", "conduction_bottom_at": "Γ", "least_direct_gap_eV": 2.95, "least_direct_gap_at": "L", "band_gap_with_spin_orbit_eV": null, "sizes_of_the_largest_moments_within_atomic_spheres_μB": {"U": 1.93}}, "structure": {"cell": {"a": 12.527, "c": 6.575}, "sites": [["Na", "6g", 0.3378, 0, 0], ["U", "1a", 0, 0, 0], ["U", "2d", "1/3", "2/3", 0.4994], ["Br", "6i", 0.1067, 0.8933, 0.239], ["Br", "6i", 0.2272, 0.7728, 0.7395], ["Br", "6i", 0.4393, 0.5607, 0.2559]], "relaxed_in": "r²SCAN+U (U = 1 eV on uranium)", "starting_structure": "a measured one from the Crystallography Open Database"}, "ground_state": {"method": "r²SCAN+U", "program": "dft", "energy_above_hull_meV_per_atom": 10, "band_gap_eV": 1.71, "band_gap_with_spin_orbit_eV": 1.41, "magnetic_order": "ferromagnetic", "kind_of_order_is_decided_in_this_method": false}, "notes_on_the_results": {"notes": ["Both edges belong to the majority spin.", "HSE06 with spin–orbit coupling isn't set up here for magnets. The change that the coupling makes in r²SCAN+U would leave a gap of 2.61 eV, but what it does to this partly filled shell there needn't hold in HSE06.", "The remaining notes are on the crystal's structure and ground state.", "The crystal lies 10 meV per atom above another structure of this formula, one built by analogy with a form of Li₂UBr₆, in space group P-31m.", "The magnetic order is undecided, since the lowest states are too close to rank with confidence.", "An order of the f orbitals shifts atoms by up to 0.02 Å, which is averaged out in the structure that is given."]}, "run_times": {"this_property": ["HSE06 single point with band energies, with its SCF unconverged, 2 runs (27 atoms, 12 k-points, bands at 5 k-points, spin-polarised): 2.1 to 3.9 min each on 32 vCPUs (AMD EPYC).", "PBEsol+U single point, 2 runs (27 atoms, 9 k-points, spin-polarised): 31 s to 2.6 min each on 4 vCPUs (AMD EPYC).", "PBEsol+U search for the lowest filling of the orbitals (27 atoms, 9 k-points, spin-polarised, light settings): 10 min on 4 vCPUs (AMD EPYC).", "HSE06 single point with band energies (27 atoms, 12 k-points, bands at 5 k-points, spin-polarised): 40 min on 32 vCPUs (AMD EPYC).", "Together these used 26 vCPU-hours."]}}